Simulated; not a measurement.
{"formula": "Li4Ce3Se8", "space_group": "R-3m", "property": "spin–orbit splittings at the band edges", "method": {"name": "r²SCAN with spin–orbit coupling", "program": "dft", "known_error": "In our tests on 11 semiconductors with no atom heavier than tellurium, r²SCAN's split-off energies were typically 5% under the measured ones (in Carrier and Wei, arXiv:cond-mat/0403409), while its gaps are usually too narrow, and its spin splittings have had only one test against measurement (Sakano et al., arXiv:1205.3005)."}, "notes": ["The bands, and so the gap, were made self-consistent with spin–orbit coupling, with no atom moved.", "The crystal has an inversion, which with time reversal keeps every level twofold, so no band's spins are split.", "Coordinates of k are in the reciprocal axes of the conventional cell.", "The remaining notes are on the crystal's structure and ground state.", "r²SCAN leaves the 4f electron of trivalent Ce at the Fermi level, which can make an insulator a metal. A partly filled 4f shell has several states in r²SCAN, and a calculation can end in one that is up to 0.1 eV per atom above the lowest."], "caution": "The crystal's structure or ground state is in some doubt; see the notes after the results.", "values": {"r²SCAN_gap_without_the_coupling_eV": 0.92, "r²SCAN_gap_with_the_coupling_eV": 0.86, "valence_top_at": "zone-boundary point k = (0, 0.5, 1)", "conduction_bottom_at": "zone-boundary point k = (0, 0, 1.5)", "valence_spin_splitting_meV": 0, "valence_spin_splitting_coefficient_α_eV_Å": 0, "conduction_spin_splitting_meV": 0, "conduction_spin_splitting_coefficient_α_eV_Å": 0}, "structure": {"cell": {"a": 8.235, "c": 20.144}, "sites": [["Li", "3a", 0, 0, 0], ["Li", "3b", 0, 0, 0.5], ["Li", "6c", 0, 0, 0.3666], ["Ce", "9d", 0.5, 0, 0.5], ["Se", "6c", 0, 0, 0.2441], ["Se", "18h", 0.1642, 0.8358, 0.0881]], "relaxed_in": "r²SCAN+rVV10", "starting_structure": "a calculated one from the Alexandria database"}, "ground_state": {"method": "r²SCAN+rVV10", "program": "dft", "energy_above_hull_meV_per_atom": 124, "magnetic_order": "none"}, "notes_on_the_results": {"notes": ["Without the coupling, neither edge is a threefold level that lies clear of the other bands, so no split-off energy is given.", "The remaining notes are on the crystal's structure and ground state.", "At its size, the gap in r²SCAN+rVV10 is typically 20 to 40% too narrow, by our tests, and can be under half the real one.", "Its Ce comes out tetravalent, with no moment, which is doubtful in a compound without N, O, F or Cl: in our tests Ce was trivalent in all 30 such compounds that had a gap and a measured structure, though most of their formulas ask for that. So the real crystal, if it exists, may have moments on Ce, and then a narrower gap or none, whatever the method's usual error."]}, "run_times": {"this_property": ["r²SCAN single point, 2 runs (15 atoms): 4 s (3×3×3 k-mesh) and 8 s (5×5×5 k-mesh) on 4 vCPUs (AMD EPYC).", "r²SCAN single point with band energies (15 atoms, 4×4×4 k-mesh, bands at 62 k-points): 16 s on 16 vCPUs (Intel Xeon).", "r²SCAN single point with band energies, 2 runs (15 atoms, 4×4×4 k-mesh): 9 s (bands at 11 k-points) and 13 s (bands at 27 k-points) on 4 vCPUs (AMD EPYC).", "r²SCAN+SOC single point with band energies (15 atoms, 50 k-points, with a search for the band edges over many further k-points): 10 s on 16 vCPUs (AMD EPYC).", "Together these used 9.2 vCPU-minutes."]}}